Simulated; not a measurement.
{"formula": "InSe", "space_group": "C2/m", "property": "point defect", "of": {"defect": "Sb on Se's site"}, "method": {"name": "HSE06 supercell at one k-point, with the atoms held where r²SCAN+rVV10 left them after a search in PBEsol, and corrected for its size", "program": "VASP 6.6.1, with our DFT code for the band gap and the permittivities, and pydefect 0.10.1 for the correction", "known_error": "Only two deep acceptors' levels were checked, which were 0.06 and 0.13 eV deeper than measured."}, "notes": ["Charges from +3 to −1 were calculated, in a supercell of 48 atoms whose images lie 11.1 Å apart. There, at one mean-value k-point, away from Γ, VASP relaxed 14 defect structures with PBEsol, and then, with r²SCAN+rVV10, the best at each charge that the defect held. A relaxation stops, often at its first step in the second functional, once it is predicted to gain under 4 meV more in the first or 8 meV in the second, and that gain is counted. One that runs out of steps may have up to 50 meV left. The size correction (after Kumagai and Oba) uses a static permittivity of 11 to 20 by axis.", "VASP then ran HSE06 on six of the defect's structures and on the perfect cell, with the atoms held. Those are the states that were stable in r²SCAN or might become so, and the hybrid hasn't tested any other charge. The valence-band top is the perfect cell's highest level, moved by r²SCAN's step from its k-point to the true top, and the gap of 1.6 eV is HSE06's by our DFT code.", "Only the nearest neighbours are listed, so longer bonds may be left out.", "The remaining notes are on the crystal's structure and ground state.", "The gap in r²SCAN+rVV10 is typically 20 to 30% too narrow, by our tests."], "caution": "Some of these results are doubtful; see the notes after them.", "values": {"host_band_gap_eV": 1.58, "stable_charges": [3, 1, -1], "transition_levels": [{"charges": "+3/+1", "above_valence_band_eV": 0.12, "below_conduction_band_eV": 1.45}, {"charges": "+1/-1", "above_valence_band_eV": 0.42, "below_conduction_band_eV": 1.16}]}, "structure": {"cell": {"a": 11.752, "b": 4.106, "c": 4.711, "beta": 110.35}, "sites": [["In", "4i", 0.1131, 0, 0.4644], ["Se", "4i", 0.3424, 0, 0.8506]], "relaxed_in": "r²SCAN+rVV10", "starting_structure": "a calculated one from the Materials Project"}, "ground_state": {"method": "r²SCAN+rVV10", "program": "our DFT code", "energy_above_hull_meV_per_atom": 14, "magnetic_order": "none"}, "notes_on_the_results": {"notes": ["As the Fermi level rises through the gap, the defect's charge goes from +3 to +1, then −1. (+3/+1) lies 0.12 eV above the valence-band top and 1.45 eV below the conduction-band bottom. It takes more than one electron at once (negative U), and there the charge +2 lies 0.24 eV higher. (+1/−1) lies 0.42 eV above the valence-band top and 1.16 eV below the conduction-band bottom. It takes more than one electron at once (negative U), and there the charge 0 lies 0.17 eV higher.", "Counting from the valence-band top, the study from r²SCAN+rVV10's energies, in the same gap, has (+3/+1) at 0.04 eV; (+1/−1) at 0.32 eV.", "At a charge of −1, it has 5 In at 2.80 to 3.40 Å and 1 Se at 3.41 Å, where Se had 3 In at 2.68 Å and 1 Se at 3.47 Å, and lies 0.3 Å off the site. At a charge of +1, it has 1 Se at 2.64 Å and 2 In at 2.82 Å, where Se had 3 In at 2.68 Å (of which 1 In is now 3.98 Å away), and lies 0.7 Å off the site. At a charge of +3, it has 2 Se at 2.65 Å and 1 In at 2.83 Å, where Se had 3 In at 2.68 Å (of which 2 In are now 4.22 to 4.25 Å away), and lies 1.1 Å off the site, and 2 In atoms have moved 0.8 Å away from the defect's site.", "That near the valence-band top, and at so high a charge, (+3/+1) may not lie in the gap at all, given the error of the correction for the cell's size.", "The remaining notes are on the crystal's structure and ground state.", "The crystal lies 14 meV per atom above another structure of this formula, one from the Materials Project in space group R3m."]}, "run_times": {"this_property": ["Our DFT code, r²SCAN single point, 2 runs (4 atoms): 6 s (100 k-points) and 10 s (360 k-points) on 4 vCPUs (AMD EPYC).", "Our DFT code, r²SCAN single point with band energies, 5 runs (4 atoms): from 6 s (100 k-points, bands at 11 k-points) to 10 s (100 k-points, bands at 156 k-points) on 4 vCPUs (AMD EPYC), summing to 38 s.", "Our DFT code, HSE06 single point with band energies (4 atoms, 147 k-points, bands at 8 k-points): 80 s on 16 vCPUs (AMD EPYC).", "Our DFT code, r²SCAN DFPT Γ-point phonons, permittivity and Born charges with their ground state (4 atoms, 147 k-points, 784-point k-mesh for the density and further k-points of its own for the field's response): 34 s on 16 vCPUs (AMD EPYC).", "pydefect, finite-size charge corrections, 26 runs: 2 to 3 s each on 4 vCPUs (AMD EPYC), summing to 59 s.", "Its runs, timed or not, include those on the perfect crystal, and the semilocal search for the defect's structures."]}}